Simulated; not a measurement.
{"formula": "Sr2CuF6", "space_group": "Cmce", "property": "dielectric response", "method": {"name": "r²SCAN finite displacements for the vibrations and the Born charges, by forces and Berry phases, and HSE06 perturbation theory for the electronic permittivity, at 0 K, in its magnetic order", "program": "dft", "known_error": "In our tests of this method on magnetic insulators in which HSE06 gave a value, most of them with a U, the electronic permittivity was typically 5% from the measured one (12 crystals, whose mean errors reached 10%), and the static one typically 7% (15, many measured at room temperature, whose mean errors reached 21%)."}, "notes": ["Perturbation theory here doesn't take r²SCAN with spin, so the electronic permittivity is HSE06's, on the same structure.", "The indices and the reflectance, at normal incidence, hold well below the gap and above the vibrations, and the polarisability is by Clausius and Mossotti's relation. A single permittivity is a mean over directions, and the single index and the reflectance follow from the mean electronic permittivity. The principal indices are listed lowest first, and the birefringence is their spread.", "Tensors have x along a and y in the plane of a and b, and a Born tensor is that of the atom at its site's listed position, with a row for each direction of the field. An element's sites are numbered in the structure's order.", "The listed frequencies are harmonic, at Γ and transverse, with each degenerate set given once. Stability away from Γ wasn't calculated.", "The remaining notes are on the crystal's structure and ground state.", "r²SCAN can choose the wrong magnetic order, or give one to a crystal that really has none."], "caution": "The crystal's structure or ground state is in some doubt; see the notes after the results.", "structure": {"cell": {"a": 16.4, "b": 5.72, "c": 5.717}, "sites": [["Sr", "8d", 0.3384, 0, 0], ["Cu", "4a", 0, 0, 0], ["F", "8e", 0.25, 0.2567, 0.25], ["F", "16g", 0.0805, 0.1666, 0.167]], "relaxed_in": "r²SCAN", "starting_structure": "a measured one from the Crystallography Open Database"}, "values": {"static_permittivity": 6.39, "electronic_permittivity": 2.17, "ionic_permittivity": 4.22, "refractive_index": 1.47, "principal_refractive_indices": [1.469, 1.47, 1.485], "birefringence": 0.016, "reflectance_below_the_gap": 0.037, "electronic_polarisability_Å3_per_formula_unit": 9.01, "static_permittivity_tensor": [[5.95, 0, 0], [0, 6.61, 0], [0, 0, 6.61]], "electronic_permittivity_tensor": [[2.21, 0, 0], [0, 2.16, 0], [0, 0, 2.16]], "born_charges_e": [{"site": "Sr", "mean": 2.47, "tensor": [[2.48, 0, 0], [0, 2.46, -0.11], [0, 0.07, 2.46]]}, {"site": "Cu", "mean": 1.85, "tensor": [[2.12, 0, 0], [0, 1.72, 0.47], [0, 0.47, 1.72]]}, {"site": "F1", "mean": -1.23, "tensor": [[-1.29, 0, -0.03], [0, -1.2, 0], [-0.05, 0, -1.2]]}, {"site": "F2", "mean": -1.08, "tensor": [[-1.13, -0.27, -0.27], [-0.27, -1.06, -0.05], [-0.27, -0.05, -1.06]]}], "infrared_active_frequencies_cm-1": [87, 90, 118, 119, 149, 169, 183, 184, 202, 208, 209, 226, 240, 252, 271, 281, 283, 311, 488, 488, 515], "permittivity_that_each_adds": [0.39, 0.46, 0.08, 0.06, 0.04, 0.68, 0.03, 0.0, 0.01, 0.04, 0.52, 0.59, 0.0, 0.15, 0.34, 0.16, 0.06, 0.41, 0.06, 0.07, 0.08], "other_optical_frequencies_cm-1": [42, 51, 111, 112, 113, 122, 124, 150, 182, 188, 192, 198, 230, 231, 231, 243, 245, 250, 253, 266, 270, 302, 307, 343, 347, 365, 368, 481, 494, 496], "highest_polar_longitudinal_frequency_cm-1": 558}, "ground_state": {"method": "r²SCAN", "program": "dft", "energy_above_hull_meV_per_atom": 2, "magnetic_order": "ferromagnetic", "kind_of_order_is_decided_in_this_method": false}, "notes_on_the_results": {"notes": ["Of the 4.22 that the ions add to the mean permittivity, 0.68 comes from the vibration at 169 cm⁻¹ (kinetic energy 46% F, 39% Sr and 15% Cu), 0.59 from that at 226 cm⁻¹ (76% F and 24% Sr) and 0.52 from that at 209 cm⁻¹ (83% F and 16% Sr). The lowest vibration that adds 0.1 or more is at 87 cm⁻¹ (50% Cu and 40% F), and adds 0.39. The polar vibrations' mean frequency, weighted by what each adds and taken over inverse squares, is 151 cm⁻¹.", "The lowest optical vibration's kinetic energy is 91% F, and the highest one's 68% F and 32% Cu.", "The structure's symmetry forbids piezoelectricity.", "For comparison, the crystal was relaxed again and calculated wholly in PBEsol, with a U of 7 eV on Cu. Its volume there is 1.1% smaller. That gives a mean electronic permittivity of 2.39 and a static one of 7.25, with the lowest vibration at 37 cm⁻¹. That relaxation, and any run in PBEsol with phonons or Berry phases, count in this record's times, but not in its values.", "The remaining notes are on the crystal's structure and ground state.", "Learned potentials relaxed some other structures of this formula and put them higher, and DFT didn't calculate them, so one may still be lower.", "The magnetic order is undecided, since the lowest states are too close to rank with confidence.", "Without a U, the gap in r²SCAN of a compound with moments on an open d shell can be several times too narrow."]}, "run_times": {"this_property": ["r²SCAN finite-difference Γ-point phonons with their ground state (18 atoms, 75 k-points, spin-polarised): 7.7 min on 16 vCPUs (AMD EPYC).", "r²SCAN single point with Berry-phase polarisation, 15 runs (18 atoms, 5×5×5 k-mesh, spin-polarised): 43 s to 1.9 min each on 16 vCPUs (AMD EPYC), summing to 22 min.", "HSE06 single point (18 atoms, 3×3×3 k-mesh, spin-polarised): 26 s on 16 vCPUs (AMD EPYC).", "HSE06 DFPT permittivity and Born charges with their ground state (18 atoms, 3×3×3 k-mesh, spin-polarised): 7.3 min on 32 vCPUs (AMD EPYC).", "PBEsol+U single point, 5 runs (18 atoms, spin-polarised): from 9 s (24 k-points, light settings) to 27 s (160 k-points) on 4 vCPUs (AMD EPYC), summing to 71 s.", "PBEsol+U search for the lowest filling of the orbitals, 2 runs (18 atoms, 15 k-points, spin-polarised, light settings): 7 to 44 s each on 4 vCPUs (AMD EPYC).", "PBEsol+U relaxation (18 atoms, 36 k-points, spin-polarised, 5 steps): 7 s on 16 vCPUs (AMD EPYC).", "PBEsol+U single point with band energies, 2 runs (18 atoms, 160 k-points, spin-polarised): 18 s (bands at 24 k-points) and 20 s (bands at 64 k-points) on 16 vCPUs.", "PBEsol+U DFPT Γ-point phonons, permittivity and Born charges with their ground state (18 atoms, 36 k-points, spin-polarised): 4.4 min on 16 vCPUs (AMD EPYC).", "Together these used 14 vCPU-hours."]}}